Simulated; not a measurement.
{"formula": "Ti3Ni4Zn", "space_group": "R-3m", "property": "surface energy and work function", "of": {"face": "(0 0 0 1)", "terminations": ["Zn, with Ni at 0.95 Å beneath it as cut", "Ni, with Ti at 0.65 Å beneath it as cut"]}, "method": {"name": "r²SCAN on a slab", "program": "dft", "known_error": "In our r²SCAN tests, work functions were 0.2 eV too low on average and up to 0.7 (37 faces of 16 crystals), and five elements' mean surface energies within 21% of measurement; compounds' are untested."}, "notes": ["The slab has no spin, so any moment that Ni would take up at the face is left out.", "The surface stress is rough: in our test on one face of a metal, it went from 0.8 to 1.9 N/m with the mesh and the thickness.", "The cut breaks 26.6 Ni–Zn (2.59 to 2.72 Å), 19.9 Ti–Zn (2.89 Å) and 13.3 Ti–Ni (2.54 Å) bonds per nm², for the two new faces together.", "The slab's two sides differ, so its energy and stress are their means, and any pair of numbers is in the order of the terminations.", "The slab is bare and stoichiometric. A learned potential (PET-OMat) chose its cut and starting positions, from which r²SCAN relaxed it, with its middle held. A reconstruction may have been missed, and no other thickness was tried."], "structure": {"cell": {"a": 4.17, "c": 20.576}, "sites": [["Ti", "3a", 0, 0, 0], ["Ti", "6c", 0, 0, 0.2442], ["Ni", "6c", 0, 0, 0.1205], ["Ni", "6c", 0, 0, 0.3676], ["Zn", "3b", 0, 0, 0.5]], "relaxed_in": "r²SCAN", "starting_structure": "a calculated one from the Alexandria database", "slab": {"atoms": 16, "thickness_A": 13.7, "surface_cell": {"a": 4.17, "b": 4.17, "gamma": 120.0}}}, "values": {"mean_surface_energy_J_per_m2": 1.87, "work_function_eV": [4.44, 4.07], "mean_tensile_surface_stress_averaged_over_directions_N_per_m": 0.6, "outer_atoms_move_out_from_slab_middle_A": [{"Zn": -0.18}, {"Ni": -0.21}]}, "ground_state": {"method": "r²SCAN", "program": "dft", "energy_above_hull_meV_per_atom": 30, "magnetic_order": "none"}, "notes_on_the_results": {"notes": ["Another cut of this face gives 1.83 J/m²."]}, "run_times": {"this_property": ["The learned potential PET-OMat, first guess at the structure, which DFT may not use (8 atoms): 12 s on 4 vCPUs (AMD EPYC).", "The learned potential PET-OMat, screening and relaxations of candidate slabs, 3 runs (at most 112 atoms): from 55 s (1 face) to 4.1 min (14 faces) on 16 vCPUs (AMD EPYC), summing to 6.1 min.", "r²SCAN relaxation in a fixed cell, 2 runs (cell with vacuum, 5 steps): 80 s (16 atoms, 81 k-points) and 2.7 min (32 atoms, 45 k-points) on 4 vCPUs (Intel Xeon).", "r²SCAN relaxation in a fixed cell, 4 runs (cell with vacuum): from 43 s (24 atoms, 45 k-points, 5 steps) to 2.1 min (48 atoms, 25 k-points, 5 steps) on 16 vCPUs, summing to 5.2 min.", "r²SCAN single point, 5 runs: from 42 s (16 atoms, 169 k-points, cell with vacuum) to 4.9 min (16 atoms, 1,040 k-points) on 4 vCPUs, summing to 10 min.", "r²SCAN single point, 7 runs: from 27 s (8 atoms, 2,080 k-points) to 2.8 min (48 atoms, 56 k-points, cell with vacuum) on 16 vCPUs (AMD EPYC), summing to 8.6 min.", "Together these used 6.3 vCPU-hours.", "These runs were for 6 cuts of its faces together."]}}